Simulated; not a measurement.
{"formula": "C20H16Cl4", "space_group": "P-1", "property": "spin–orbit splittings at the band edges", "method": {"name": "r²SCAN with spin–orbit coupling", "program": "dft", "known_error": "In our tests on 11 semiconductors with no atom heavier than tellurium, r²SCAN's split-off energies were typically 5% under the measured ones (in Carrier and Wei, arXiv:cond-mat/0403409), while its gaps are usually too narrow, and its spin splittings have had only one test against measurement (Sakano et al., arXiv:1205.3005)."}, "notes": ["The bands, and so the gap, were made self-consistent with spin–orbit coupling, with no atom moved.", "The crystal has an inversion, which with time reversal keeps every level twofold, so no band's spins are split.", "Coordinates of k are in the reciprocal axes of the conventional cell.", "The remaining notes are on the crystal's structure and ground state.", "In a crystal of molecules, the gap in r²SCAN+rVV10 was typically 35 to 45% narrower than by G₀W₀ in our tests."], "structure": {"cell": {"a": 6.946, "b": 8.674, "c": 14.86, "alpha": 73.01, "beta": 77.62, "gamma": 70.17}, "sites": [["C", "2i", 0.0035, 0.0548, 0.253], ["C", "2i", 0.0651, 0.0593, 0.3452], ["C", "2i", 0.088, 0.7689, 0.8109], ["C", "2i", 0.0877, 0.6227, 0.7729], ["C", "2i", 0.1158, 0.8216, 0.6059], ["C", "2i", 0.1329, 0.4058, 0.2129], ["C", "2i", 0.1835, 0.5546, 0.3268], ["C", "2i", 0.196, 0.6439, 0.6707], ["C", "2i", 0.1937, 0.4074, 0.3038], ["C", "2i", 0.2428, 0.5458, 0.4124], ["C", "2i", 0.2632, 0.2509, 0.3665], ["C", "2i", 0.2797, 0.0964, 0.3346], ["C", "2i", 0.303, 0.2737, 0.1712], ["C", "2i", 0.3094, 0.3905, 0.4754], ["C", "2i", 0.3184, 0.2433, 0.4527], ["C", "2i", 0.3713, 0.9785, 0.8963], ["C", "2i", 0.3797, 0.2981, 0.0754], ["C", "2i", 0.3821, 0.1182, 0.2334], ["C", "2i", 0.4544, 0.8252, 0.9588], ["C", "2i", 0.4593, 0.0073, 0.8012], ["H", "2i", 0.0077, 0.7607, 0.8831], ["H", "2i", 0.0729, 0.8126, 0.5416], ["H", "2i", 0.0875, 0.9323, 0.3912], ["H", "2i", 0.1125, 0.013, 0.7257], ["H", "2i", 0.1225, 0.5283, 0.1636], ["H", "2i", 0.1338, 0.9792, 0.2133], ["H", "2i", 0.1295, 0.6757, 0.2777], ["H", "2i", 0.1822, 0.5064, 0.8147], ["H", "2i", 0.1849, 0.5485, 0.6394], ["H", "2i", 0.2493, 0.752, 0.8157], ["H", "2i", 0.2406, 0.8805, 0.583], ["H", "2i", 0.2387, 0.66, 0.4297], ["H", "2i", 0.3599, 0.6177, 0.6746], ["H", "2i", 0.3573, 0.3837, 0.5415], ["H", "2i", 0.3699, 0.122, 0.5021], ["H", "2i", 0.3779, -0.0132, 0.3789], ["Cl", "2i", 0.1673, 0.1314, 0.9359], ["Cl", "2i", 0.2644, 0.4795, 0.9965], ["Cl", "2i", 0.3574, 0.7891, 0.0768], ["Cl", "2i", 0.3734, 0.205, 0.7272]], "relaxed_in": "r²SCAN+rVV10", "starting_structure": "a measured one from the Crystallography Open Database"}, "values": {"r²SCAN_gap_without_the_coupling_eV": 3.98, "r²SCAN_gap_with_the_coupling_eV": 3.98, "valence_top_at": "zone-boundary point k = (0.5, 0, 0)", "conduction_bottom_at": "zone-boundary point k = (0.5, 0.5, 0.5)", "valence_spin_splitting_meV": 0, "valence_spin_splitting_coefficient_α_eV_Å": 0, "conduction_spin_splitting_meV": 0, "conduction_spin_splitting_coefficient_α_eV_Å": 0}, "ground_state": {"method": "r²SCAN+rVV10", "program": "dft", "energy_above_hull_meV_per_atom": 162, "magnetic_order": "none"}, "notes_on_the_results": {"notes": ["Without the coupling, neither edge is a threefold level that lies clear of the other bands, so no split-off energy is given."]}, "run_times": {"this_property": ["r²SCAN single point, 2 runs (80 atoms): 11 s (18 k-points) and 11 s (48 k-points) on 16 vCPUs.", "r²SCAN single point with band energies, 2 runs (80 atoms, 18 k-points): 12 s (bands at 29 k-points) and 21 s (bands at 60 k-points) on 16 vCPUs (AMD EPYC).", "r²SCAN+SOC single point with band energies (80 atoms, 18 k-points, with a search for the band edges over many further k-points): 40 s on 16 vCPUs (Intel Xeon).", "Together these used 25 vCPU-minutes."]}}